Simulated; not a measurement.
{"series": "on several surfaces: Hf(NMe₂)₄ binds at X–H and loses NMe₂ as HNMe₂", "what_changes": "the surface", "about": "These values are gathered from the members' own records, and the series may have further members that aren't given here. A pair of members is compared in the methods that have both. The methods disagree on it if two put it in opposite orders, each by more than any stated margin, and it's otherwise too close to tell if one is within that margin. Signs are counted likewise. A percentage is null where the mean size is within the margin. Agreement between methods doesn't show that they're right.", "quantities": [{"quantity": "the barrier from the lowest earlier minimum on the surface to the saddle, in eV"}, {"quantity": "the largest rise on the whole way from the reactants to the products, any desorption included, in eV"}, {"quantity": "the saddle's energy from the gas, in eV"}, {"quantity": "the adsorption energy, in eV"}, {"quantity": "the reaction energy, in eV", "methods_and_checks": [{"for": ["4H-SiC(0001), with one H on each top Si atom", "Ge(100)-(2×1), with one H on each dimer atom", "Ge(111), with one H on each top Ge atom", "Si₀.₅Ge₀.₅(100)-(2×1), with one H on each dimer atom", "diamond(111), with one H on each top C atom"], "about": "Plane-wave PAW DFT on slabs in the DFT code, with no zero-point terms. A learned potential proposed the structures, r²SCAN+rVV10 converged them, and any other method is a single point on those. This sort of step hasn't been checked against measurements. Where 17 of our saddles' energies from the gas were set against experiments, mostly for small molecules on silicon and metals, r²SCAN+rVV10 was off by 0.38 eV on average (70% of their mean size), and too low in 16. On the same structures the error was 0.30 eV (55%) in rev-vdW-DF2, 0.28 eV (51%) in RPBE. RPBE has no dispersion term, so can put a state that dispersion binds, as it does a large adsorbed molecule, far too high. The methods' agreement is therefore also counted without it."}, {"for": ["4H-SiC(0001), with one OH on each top Si atom", "AlN(10-10), with one NH₂ on each top Al and one H on each top N", "AlN(10-10), with one OH on each top Al and one H on each top N", "GaAs(110), with one OH on each top Ga and one H on each top As", "GaN(0001), with OH on three in four of the top Ga atoms and H₂O on the rest", "GaN(10-10), with one NH₂ on each top Ga and one H on each top N", "Ge(100)-(2×1), with one SH and one H on each dimer, and every SH on the same side of the row", "Si₀.₅Ge₀.₅(100), with OH on each dimer's Si and H on its Ge, on alternate sides of the row", "TiN(111), with a full layer of NH in the places of the next N", "TiN(111), with a full layer of O in the places of the next N, and H on one O in three", "aminated monoclinic HfO₂(001), with 3.8 bridging NH₂ and 3.8 bridging OH per nm²", "amorphous HfO₂ with 6.7 OH per nm²", "amorphous InGaZnO₄ with 6.9 OH per nm²", "amorphous Si₃N₄ with 4.3 NH₂ and 4.3 NH per nm²", "hydroxylated MgO(111), with 13.1 bridging OH per nm²", "hydroxylated anatase TiO₂(001), with 4.7 terminal OH per nm²", "hydroxylated bixbyite In₂O₃(111), with 3.4 bridging OH per nm²", "hydroxylated hexagonal La₂O₃(0001), with 10.0 OH per nm²", "hydroxylated monoclinic HfO₂(-111), with 2.3 terminal OH and 2.3 bridging OH per nm²", "hydroxylated monoclinic HfO₂(001), with 7.6 bridging OH per nm²", "hydroxylated monoclinic ZrO₂(-111), with 4.5 bridging OH per nm²", "hydroxylated monoclinic ZrO₂(001), with 7.5 bridging OH per nm²", "hydroxylated rutile SnO₂(110), with 4.7 terminal OH and 4.7 bridging OH per nm²", "hydroxylated wurtzite ZnO(0001), with 5.6 bridging OH per nm²", "hydroxylated wurtzite ZnO(10-10), with 3.0 terminal OH, 3.0 bridging OH and 3.0 H₂O per nm²", "hydroxylated β-Ga₂O₃(010), with 5.8 terminal OH and 5.8 bridging OH per nm²", "zinc-blende ZnS(110), with one H₂S for each top Zn, a third of them split into SH and H", "β-Si₃N₄(0001) with 6.0 NH₂ and 6.0 NH per nm²", "β-Si₃N₄(0001) with 6.0 OH and 6.0 NH per nm²", "β-Si₃N₄(10-10) with 4.5 NH₂ and 4.5 NH per nm²", "θ-TaN(0001), with a full layer of NH in the places of the next N"], "about": "Plane-wave PAW DFT on slabs in the DFT code, with no zero-point terms. A learned potential proposed the structures, r²SCAN+rVV10 converged them, and any other method is a single point on those. This sort of step missed our check against measurements. Against 4 measured apparent activation energies, of silanes with silica's OH and of water with Al–CH₃, with zero-point terms added, r²SCAN+rVV10 was off by 0.27 eV on average (31% of their mean size), and too low in 2. On the same structures the error was 0.26 eV (30%) in HSE06-D3(BJ), 0.28 eV (33%) in rev-vdW-DF2, 0.48 eV (56%) in RPBE. Of 5 differences over 0.3 eV between those cases, r²SCAN+rVV10 had the right sign in 3, and was off by 0.45 eV (55%) on average. One reference was measured in supercritical CO₂, and one is our slope through two measured rates. No barrier of a metal precursor, or on a nitride, was checked. As a rough test of energies, one molecule's ligand exchanges in r²SCAN+rVV10 released this share of a whole cycle's measured heat, which includes the film's condensation: 72% for Al₂O₃. RPBE has no dispersion term, so can put a state that dispersion binds, as it does a large adsorbed molecule, far too high. The methods' agreement is therefore also counted without it."}, {"for": ["Ge(100)-(2×1), with one OH and one H on each dimer, and every OH on the same side of the row"], "about": "Plane-wave PAW DFT on slabs in the DFT code, with no zero-point terms. A learned potential proposed the structures, r²SCAN+rVV10 converged them, and any other method is a single point on those. This sort of step missed our check against measurements. Against 4 measured apparent activation energies, of silanes with silica's OH and of water with Al–CH₃, with zero-point terms added, r²SCAN+rVV10 was off by 0.27 eV on average (31% of their mean size), and too low in 2. On the same structures the error was 0.26 eV (30%) in HSE06-D3(BJ), 0.28 eV (33%) in rev-vdW-DF2, 0.48 eV (56%) in RPBE. Of 5 differences over 0.3 eV between those cases, r²SCAN+rVV10 had the right sign in 3, and was off by 0.45 eV (55%) on average. One reference was measured in supercritical CO₂, and one is our slope through two measured rates. No barrier of a metal precursor, or on a nitride, was checked. As a rough test of energies, one molecule's ligand exchanges in r²SCAN+rVV10 released this share of a whole cycle's measured heat, which includes the film's condensation: 72% for Al₂O₃. RPBE has no dispersion term, so can put a state that dispersion binds, as it does a large adsorbed molecule, far too high. The methods' agreement is therefore also counted without it. A value “on a cluster” is a hybrid's on the slab, corrected to the named method on a cluster that is cut from it, and so isn't independent of that hybrid's."}], "members": [{"member": "4H-SiC(0001), with one H on each top Si atom", "r²SCAN+rVV10": 0.38, "HSE06-D3(BJ)": -0.05, "rev-vdW-DF2": 0.35, "RPBE": 1.42, "ωB97M-V": 0.16}, {"member": "4H-SiC(0001), with one OH on each top Si atom", "note": "Its own record lists a doubt.", "HSE06-D3(BJ)": -2.03, "rev-vdW-DF2": -1.74, "RPBE": 0.01, "ωB97M-V": -2.19}, {"member": "AlN(10-10), with one NH₂ on each top Al and one H on each top N", "note": "Its own record lists a doubt.", "r²SCAN+rVV10": -0.89, "HSE06-D3(BJ)": -1.07, "rev-vdW-DF2": -0.67, "RPBE": 0.56, "ωB97M-V": -1.04}, {"member": "AlN(10-10), with one OH on each top Al and one H on each top N", "note": "In RPBE another of its products lies lower.", "r²SCAN+rVV10": -1.82, "HSE06-D3(BJ)": -1.95, "rev-vdW-DF2": -1.56, "RPBE": -0.29, "ωB97M-V": -1.95}, {"member": "GaAs(110), with one OH on each top Ga and one H on each top As", "note": "Its own record lists a doubt. ", "r²SCAN+rVV10": -1.38, "HSE06-D3(BJ)": -1.49, "rev-vdW-DF2": -1.22, "RPBE": -0.2, "ωB97M-V": -1.42}, {"member": "GaN(0001), with OH on three in four of the top Ga atoms and H₂O on the rest", "note": "Other bonds changed too, so its value isn't this step's."}, {"member": "GaN(10-10), with one NH₂ on each top Ga and one H on each top N", "r²SCAN+rVV10": -0.91, "HSE06-D3(BJ)": -1.06, "rev-vdW-DF2": -0.66, "RPBE": 0.51, "ωB97M-V": -1.04}, {"member": "Ge(100)-(2×1), with one H on each dimer atom", "r²SCAN+rVV10": -0.49, "HSE06-D3(BJ)": -0.76, "rev-vdW-DF2": -0.45, "RPBE": 0.33, "ωB97M-V": -0.55}, {"member": "Ge(100)-(2×1), with one OH and one H on each dimer, and every OH on the same side of the row", "r²SCAN+rVV10": -1.47, "HSE06-D3(BJ)": -1.59, "rev-vdW-DF2": -1.33, "RPBE": -0.48, "ωB97M-V on a cluster": -1.59}, {"member": "Ge(100)-(2×1), with one SH and one H on each dimer, and every SH on the same side of the row", "note": "Its own record lists a doubt.", "r²SCAN+rVV10": -1.13, "HSE06-D3(BJ)": -1.29, "rev-vdW-DF2": -1.01, "RPBE": -0.35, "ωB97M-V": -1.15}, {"member": "Ge(111), with one H on each top Ge atom", "r²SCAN+rVV10": -0.42, "HSE06-D3(BJ)": -0.72, "rev-vdW-DF2": -0.42, "RPBE": 0.43, "ωB97M-V": -0.5}, {"member": "Si₀.₅Ge₀.₅(100), with OH on each dimer's Si and H on its Ge, on alternate sides of the row", "r²SCAN+rVV10": -1.52, "HSE06-D3(BJ)": -1.65, "rev-vdW-DF2": -1.42, "RPBE": -0.77, "ωB97M-V": -1.59}, {"member": "Si₀.₅Ge₀.₅(100)-(2×1), with one H on each dimer atom", "note": "Its own record lists a doubt.", "r²SCAN+rVV10": -0.15, "HSE06-D3(BJ)": -0.43, "rev-vdW-DF2": -0.13, "RPBE": 0.66, "ωB97M-V": -0.21}, {"member": "TiN(111), with a full layer of NH in the places of the next N", "note": "Its own record lists a doubt.", "r²SCAN+rVV10": -1.5, "rev-vdW-DF2": -1.24, "RPBE": 0.61}, {"member": "TiN(111), with a full layer of O in the places of the next N, and H on one O in three", "note": "Its own record lists a doubt.", "r²SCAN+rVV10": -1.83, "rev-vdW-DF2": -1.64, "RPBE": -0.3}, {"member": "aminated monoclinic HfO₂(001), with 3.8 bridging NH₂ and 3.8 bridging OH per nm²", "note": "In RPBE another of its products lies lower.", "r²SCAN+rVV10": -1.32, "HSE06-D3(BJ)": -1.53, "rev-vdW-DF2": -0.87, "RPBE": 1.12, "ωB97M-V": -1.56}, {"member": "amorphous HfO₂ with 6.7 OH per nm²", "note": "Its own record lists a doubt. In RPBE another of its products lies lower. It lies at whichever site of one amorphous patch its own search chose, so a difference from another member can be that of their sites.", "r²SCAN+rVV10": -2.44, "HSE06-D3(BJ)": -2.51, "rev-vdW-DF2": -2.04, "RPBE": -0.36, "ωB97M-V": -2.52}, {"member": "amorphous InGaZnO₄ with 6.9 OH per nm²", "note": "Its own record lists a doubt. Its largest rise ends at a product far above its lowest. It lies at whichever site of one amorphous patch its own search chose, so a difference from another member can be that of their sites.", "r²SCAN+rVV10": -2.84, "HSE06-D3(BJ)": -2.79, "rev-vdW-DF2": -2.5, "RPBE": -1.1}, {"member": "amorphous Si₃N₄ with 4.3 NH₂ and 4.3 NH per nm²", "note": "Its own record lists a doubt. In RPBE another of its products lies lower. Its largest rise ends at a product far above its lowest. It lies at whichever site of one amorphous patch its own search chose, so a difference from another member can be that of their sites.", "r²SCAN+rVV10": -1.24, "HSE06-D3(BJ)": -1.41, "rev-vdW-DF2": -0.98, "RPBE": 0.88, "ωB97M-V": -1.42}, {"member": "diamond(111), with one H on each top C atom", "note": "Its own record lists a doubt.", "r²SCAN+rVV10": 1.16, "HSE06-D3(BJ)": 1.0, "rev-vdW-DF2": 1.26, "RPBE": 2.7, "ωB97M-V": 0.87}, {"member": "hydroxylated MgO(111), with 13.1 bridging OH per nm²", "note": "Its own record lists a doubt.", "HSE06-D3(BJ)": -2.36, "rev-vdW-DF2": -1.79, "RPBE": -0.12, "ωB97M-V": -2.21}, {"member": "hydroxylated anatase TiO₂(001), with 4.7 terminal OH per nm²", "note": "Its own record lists a doubt. In RPBE another of its products lies lower.", "r²SCAN+rVV10": -1.86, "HSE06-D3(BJ)": -1.96, "rev-vdW-DF2": -1.61, "RPBE": -0.54}, {"member": "hydroxylated bixbyite In₂O₃(111), with 3.4 bridging OH per nm²", "note": "Its own record lists a doubt.", "r²SCAN+rVV10": -2.0, "HSE06-D3(BJ)": -2.16, "rev-vdW-DF2": -1.71, "RPBE": -0.43}, {"member": "hydroxylated hexagonal La₂O₃(0001), with 10.0 OH per nm²", "note": "Its own record lists a doubt. Its largest rise ends at a product far above its lowest.", "r²SCAN+rVV10": -2.42, "HSE06-D3(BJ)": -2.63, "rev-vdW-DF2": -2.02, "RPBE": -0.54, "ωB97M-V": -2.54}, {"member": "hydroxylated monoclinic HfO₂(-111), with 2.3 terminal OH and 2.3 bridging OH per nm²", "note": "Its own record lists a doubt.", "r²SCAN+rVV10": -3.52, "HSE06-D3(BJ)": -3.66, "rev-vdW-DF2": -2.95, "RPBE": -0.87, "ωB97M-V": -3.7}, {"member": "hydroxylated monoclinic HfO₂(001), with 7.6 bridging OH per nm²", "note": "Its own record lists a doubt. Its largest rise ends at a product far above its lowest.", "r²SCAN+rVV10": -2.88, "HSE06-D3(BJ)": -3.01, "rev-vdW-DF2": -2.4, "RPBE": -0.45, "ωB97M-V": -3.16}, {"member": "hydroxylated monoclinic ZrO₂(-111), with 4.5 bridging OH per nm²", "r²SCAN+rVV10": -3.19, "HSE06-D3(BJ)": -3.5, "rev-vdW-DF2": -2.72, "RPBE": -0.85, "ωB97M-V": -3.37}, {"member": "hydroxylated monoclinic ZrO₂(001), with 7.5 bridging OH per nm²", "note": "Its own record lists a doubt. Its largest rise ends at a product far above its lowest.", "r²SCAN+rVV10": -2.83, "HSE06-D3(BJ)": -2.99, "rev-vdW-DF2": -2.37, "RPBE": -0.35, "ωB97M-V": -3.08}, {"member": "hydroxylated rutile SnO₂(110), with 4.7 terminal OH and 4.7 bridging OH per nm²", "note": "Its own record lists a doubt.", "HSE06-D3(BJ)": -2.0, "rev-vdW-DF2": -1.79, "RPBE": -0.38}, {"member": "hydroxylated wurtzite ZnO(0001), with 5.6 bridging OH per nm²", "note": "Its own record lists a doubt. In RPBE another of its products lies lower.", "r²SCAN+rVV10": -3.19, "HSE06-D3(BJ)": -3.21, "rev-vdW-DF2": -2.68, "RPBE": -0.7}, {"member": "hydroxylated wurtzite ZnO(10-10), with 3.0 terminal OH, 3.0 bridging OH and 3.0 H₂O per nm²", "note": "Its own record lists a doubt.", "r²SCAN+rVV10": -1.74, "HSE06-D3(BJ)": -1.78, "rev-vdW-DF2": -1.43, "RPBE": -0.46}, {"member": "hydroxylated β-Ga₂O₃(010), with 5.8 terminal OH and 5.8 bridging OH per nm²", "note": "Its own record lists a doubt. Its largest rise ends at a product far above its lowest.", "r²SCAN+rVV10": -2.43, "HSE06-D3(BJ)": -2.35, "rev-vdW-DF2": -1.92, "RPBE": 0.13}, {"member": "zinc-blende ZnS(110), with one H₂S for each top Zn, a third of them split into SH and H", "r²SCAN+rVV10": -1.43, "HSE06-D3(BJ)": -1.63, "rev-vdW-DF2": -1.27, "RPBE": -0.42, "ωB97M-V": -1.56}, {"member": "β-Si₃N₄(0001) with 6.0 NH₂ and 6.0 NH per nm²", "r²SCAN+rVV10": -0.65, "HSE06-D3(BJ)": -0.75, "rev-vdW-DF2": -0.46, "ωB97M-V": -0.79}, {"member": "β-Si₃N₄(0001) with 6.0 OH and 6.0 NH per nm²", "r²SCAN+rVV10": -1.56, "HSE06-D3(BJ)": -1.71, "rev-vdW-DF2": -1.42, "RPBE": -0.54, "ωB97M-V": -1.64}, {"member": "β-Si₃N₄(10-10) with 4.5 NH₂ and 4.5 NH per nm²", "r²SCAN+rVV10": -1.05, "HSE06-D3(BJ)": -1.22, "rev-vdW-DF2": -0.85, "RPBE": 0.4, "ωB97M-V": -1.22}, {"member": "θ-TaN(0001), with a full layer of NH in the places of the next N", "note": "Its own record lists a doubt.", "r²SCAN+rVV10": -1.43, "rev-vdW-DF2": -0.96, "RPBE": 0.93}]}]}